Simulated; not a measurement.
{"subject": "Diffusion of one Ge adatom on monolayer 1T-PtSe₂", "series": ["Adatoms on monolayer 1T-PtSe₂, in which the adatom changes", "Ge adatoms on free-standing monolayers, in which the monolayer changes"], "substrate": "The cell has Pt₁₆Se₃₂ and one adatom, in 14.74 × 14.74 Å at 60°, and is 18.2 Å high. The sheet is free-standing, with no atom held, and its unstrained r²SCAN+rVV10 lattice constant is 3.684 Å. The clean slab was relaxed in each semilocal method, also from one random shake, which found nothing lower by over 0.02 eV.", "method": {"r²SCAN+rVV10": "Plane-wave PAW in the DFT code, with a cutoff of 570 eV (the middle of a smooth one), 2 × 2 k-points centred on Γ, Gaussian smearing of 0.01 eV extrapolated to zero, and a dipole correction. Spin is collinear, with a free moment. Each site and saddle is converged to 0.03 eV/Å on DFT's own forces, and each saddle's DFT curvature along its path is negative or nearly zero, unless a doubt says otherwise. Forces had an SCF tolerance of 1e-6 eV an atom, which is looser than the default. Each energy had the default, and the program's search for lower electronic states.", "rev-vdW-DF2": "Converged in the same way at its own lattice constant (+0.9%), with a cutoff of 420 eV. Its points began at r²SCAN+rVV10's, and it had no search of its own for other sites or paths.", "PBEsol": "Converged in the same way at its own lattice constant (+0.4%), with a cutoff of 420 eV. Its points began at r²SCAN+rVV10's, and it had no search of its own for other sites or paths.", "HSE06+D3(BJ)": "Single points on r²SCAN+rVV10's structures, at 420 eV, with the search for lower electronic states. D3 has its published weights, under which its coefficients can jump along a path, so the barriers are HSE06's without it. Only each route's highest saddle was repeated.", "search": "The learned potential PET-MAD-S v1.6.0 and then PET-OMat-S v1.0.0, corrected to this case's 49 r²SCAN+rVV10 points, proposed the structures. From 8 unlike places it found 2 sites and traced 3 paths between sites. Exchange with the surface's atoms isn't covered. Every energy here is DFT's, but which sites a saddle joins, and the stability of each point in other directions, rest on that corrected potential.", "left_out": "The energies have no zero-point or thermal part, and no spin–orbit coupling. The cell is neutral, and the surface has no defects but those named."}, "known_errors": ["Against 87 measured barriers on flat faces, mostly of metals, r²SCAN+rVV10's median error is 26% (0.08 eV), more often too high than too low, which misses our mark of 20%. Between cases that share an adatom or a substrate and differ by over 0.1 eV, it has the right order in 169 of 186 pairs, with a mean error of 47% of the mean difference. The measurements have errors too, and those of different laboratories sometimes differ severalfold. Only 9 of them aren't on metals (Ge(001), Si(001), TiO2(110), graphene), and there the median error is 31% (0.09 eV), or 26% in PBEsol.", "Against 26 measured adsorption energies of metal atoms, nearly all on metals, r²SCAN+rVV10's median error is 26% (0.53 eV; always guessing the measured median gives 15%), and it binds too strongly in 21. That misses our mark of 10%.", "A harder search from other starts, begun on another potential, was made for 10 random cases of this sort. It changed 1 of 8 barriers by over 0.03 eV (+0.03 eV), and 1 more had a value in only one of the searches. Rearranged structures are only met by chance, and it met one over 0.1 eV below the usual search's lowest in none of those cases. In one its lowest site was 0.4 eV (15%) higher.", "In 5 random cases on sheets, a wider cell changed barriers by a mean of 0.01 eV (2% of their mean size) and at most 0.02 eV, and adsorption energies by a mean of 0.03 eV (1% of their mean size) and at most 0.08 eV. In 1 case the larger cell gave no barrier."], "meanings": "An adsorption energy is from the clean slab and the free atom, and is negative where the atom binds. A barrier for hopping is the highest saddle on the lowest route that was found from the adatom's lowest site to a copy of it, less that site's energy. A structure counts as rearranged, and not as a site, if an atom of the slab has left its place, or if the adatom lies over 2 Å below where it would touch the slab from above (by covalent radii).", "doubts": ["Some of these results are doubtful; see the notes after them."], "energies_eV": {"barrier for hopping, in the easiest direction": {"r²SCAN+rVV10": 0.699, "rev-vdW-DF2": 0.675, "PBEsol": 0.745, "HSE06": 0.875}, "adsorption energy": {"r²SCAN+rVV10": -2.315, "rev-vdW-DF2": -2.417, "PBEsol": -2.658, "HSE06+D3(BJ)": -2.503}}, "agreement_between_methods": ["The barrier for hopping spans 0.200 eV among these 4 methods, or 27% of their mean size.", "The adsorption energy spans 0.343 eV among these 4 methods, or 14% of their mean size.", "They agree on the sign of each energy that more than one of them gives."], "rates_per_second": {"about": "At 25, 100, 250 and 400 °C, for crossing one copy of that saddle from the site that its barrier counts from, by transition-state theory with no tunnelling or recrossing. Every method takes r²SCAN+rVV10's prefactors, which treat the adatom alone, on a held slab, as a quantum harmonic oscillator. The prefactors haven't been checked against measurements, and an error of 0.1 eV in a barrier changes a rate 49-fold at 25 °C and 5.6-fold at 400 °C.", "hopping, in the easiest direction": {"prefactor": "5.8e12, 5.8e12, 5.7e12, 5.7e12 (from vibrations of 3.1, 4.4 and 5.7 THz at the site, and 3.2 and 4.4 THz across the saddle)", "r²SCAN+rVV10": "8.9e0, 2.1e3, 1.1e6, 3.3e7", "rev-vdW-DF2": "2.3e1, 4.4e3, 1.8e6, 5.0e7", "PBEsol": "1.5e0, 5.0e2, 3.8e5, 1.5e7", "HSE06": "9.5e-3, 8.8e0, 2.1e4, 1.6e6", "fastest_over_slowest": "2.4e3, 5.0e2, 84, 31"}}, "routes_in_r²SCAN+rVV10": {"barrier for hopping, in the easiest direction": "Routes of this height span the whole plane. On the corrected potential one of them has 2 moves, of 2.0 and 2.0 Å, and advances by (1.9, 3.2) Å."}, "sites_and_saddles_in_r²SCAN+rVV10": {"lowest site": {"nearest_neighbours_A": "1 Pt at 2.46, 1 Se at 2.49, 2 Se at 2.76", "height_over_the_clean_slab's_outermost_atom_A": 1.1, "most_displaced_atom_of_the_slab": "Se, by 0.90 Å", "adatom's_Bader_charge_e": 0.67, "adatom's_Hirshfeld_moment_muB": 0.0, "highest_filled_and_lowest_empty_level_at_the_sampled_k_points_from_the_vacuum_eV": {"r²SCAN+rVV10": [-5.22, -4.68], "HSE06+D3(BJ)": [-5.46, -4.44]}, "atoms_around_the_adatom_A": "Ge 0.00 0.00 0.00; Pt -0.56 -0.32 -2.37; Se 2.09 1.21 -0.60; Se -0.47 -2.49 -1.08; Se -2.39 0.83 -1.08; Se 1.43 -1.18 -3.55; Se -0.31 1.83 -3.55; Pt 3.34 -0.19 -2.27; Pt 1.51 2.99 -2.27"}, "saddle of the hop": {"energy_over_the_lowest_site_eV": 0.699, "place": "0.5 Å from the site above a chalcogen of the lower plane", "nearest_neighbours_A": "2 Se at 2.55", "height_over_the_clean_slab's_outermost_atom_A": 1.81, "most_displaced_atom_of_the_slab": "Se, by 0.11 Å", "adatom's_Bader_charge_e": 0.5, "adatom's_Hirshfeld_moment_muB": 0.23, "highest_filled_and_lowest_empty_level_at_the_sampled_k_points_from_the_vacuum_eV": {"r²SCAN+rVV10": [-4.72, -4.58], "HSE06+D3(BJ)": [-4.67, -4.5]}, "adatom's_rough_share_of_the_motion_along_the_path": 0.86, "atoms_around_the_adatom_A": "Ge 0.00 0.00 0.00; Se 1.77 -0.56 -1.75; Se -1.77 -0.56 -1.74; Se 0.00 2.55 -1.76; Pt 0.00 -1.68 -3.13; Pt 1.84 1.53 -3.13; Pt -1.84 1.53 -3.13"}, "other site 1": {"energy_over_the_lowest_site_eV": 0.629, "place": "the site above a chalcogen of the lower plane", "nearest_neighbours_A": "1 Se at 2.60, 2 Se at 2.61", "height_over_the_clean_slab's_outermost_atom_A": 1.74, "most_displaced_atom_of_the_slab": "Se, by 0.20 Å", "adatom's_Bader_charge_e": 0.6, "adatom's_Hirshfeld_moment_muB": -0.02, "highest_filled_and_lowest_empty_level_at_the_sampled_k_points_from_the_vacuum_eV": {"r²SCAN+rVV10": [-4.82, -4.65]}, "atoms_around_the_adatom_A": "Ge 0.00 0.00 0.00; Se 0.00 2.06 -1.59; Se 1.78 -0.98 -1.64; Se -1.77 -0.98 -1.65; Pt 0.00 -2.08 -3.04; Pt -1.84 1.12 -3.03; Pt 1.85 1.12 -3.03"}}, "clean_surface": {"band_edges_on_a_Γ_centred_3x3_mesh_from_the_vacuum_eV": {"r²SCAN+rVV10": [-5.95, -4.36], "HSE06+D3(BJ)": [-6.08, -4.12]}, "the_same_at_the_k_points_of_the_adatom's_runs,_which_can_miss_the_edges": {"r²SCAN+rVV10": [-5.95, -4.35], "HSE06+D3(BJ)": [-6.08, -4.12]}}, "free_atom": {"moment_muB": {"r²SCAN+rVV10": 2.0, "rev-vdW-DF2": 2.0, "PBEsol": 2.0, "HSE06+D3(BJ)": 2.0}}, "notes_on_the_results": {"doubts": ["For the saddle of the hop, the program warned in r²SCAN+rVV10 of cancelled moments."]}, "run_times": ["r²SCAN+rVV10 scan of a sheet's lattice constant in the DFT code (3 atoms): 21 s on 8 vCPUs (AMD EPYC).", "r²SCAN+rVV10 relaxation of a clean slab (48 atoms): 189 s on 16 vCPUs (AMD EPYC).", "search for sites and paths on the learned potential PET-MAD-S v1.6.0 (49 atoms): 71 s on 8 vCPUs (Intel Xeon).", "r²SCAN+rVV10 single points that steer the search in the DFT code, 11 runs (49 atoms): 21 to 44 s each on one H100.", "search for sites and paths on the learned potential PET-OMat-S v1.0.0, corrected to the DFT points so far, 4 runs (49 atoms): 87 to 1,063 s each on 8 vCPUs (AMD EPYC, Intel Xeon).", "r²SCAN+rVV10 points that settle a minimum, and its search for lower states, in the DFT code, 2 runs (49 atoms): 58 to 121 s each on one H100.", "r²SCAN+rVV10 points that settle a saddle, and its search for lower states, in the DFT code (49 atoms): 84 s on one H100.", "r²SCAN+rVV10 single point of a clean slab, with the search for lower states, in the DFT code (48 atoms): 529 s on 16 vCPUs (Intel Xeon).", "r²SCAN+rVV10 states of a free atom in the DFT code (1 atoms): 449 s on 8 vCPUs (Intel Xeon).", "r²SCAN+rVV10 single point of a clean slab, for its band edges, in the DFT code (48 atoms): 19 s on 32 vCPUs (Intel Xeon).", "r²SCAN+rVV10 single points for the adatom's vibrations in the DFT code, 2 runs (49 atoms): 22 to 40 s each on one H100.", "rev-vdW-DF2 scan of a sheet's lattice constant in the DFT code (3 atoms): 20 s on 8 vCPUs (AMD EPYC).", "rev-vdW-DF2 relaxation of a clean slab, 2 runs (48 atoms): 35 to 145 s each on 16 vCPUs (Intel Xeon, Intel Xeon Platinum 8488C).", "rev-vdW-DF2 single point of a clean slab, with the search for lower states, in the DFT code (48 atoms): 95 s on 16 vCPUs (Intel Xeon).", "rev-vdW-DF2 states of a free atom in the DFT code (1 atoms): 137 s on 8 vCPUs (AMD EPYC 9755).", "rev-vdW-DF2 points that settle a minimum, and its search for lower states, in the DFT code (49 atoms): 25 s on one H100.", "rev-vdW-DF2 points that settle a saddle, and its search for lower states, in the DFT code (49 atoms): 54 s on one H100.", "PBEsol scan of a sheet's lattice constant in the DFT code (3 atoms): 13 s on 8 vCPUs (AMD EPYC).", "PBEsol relaxation of a clean slab, 2 runs (48 atoms): 21 to 378 s each on 16 vCPUs (AMD EPYC, Intel Xeon).", "PBEsol single point of a clean slab, with the search for lower states, in the DFT code (48 atoms): 104 s on 16 vCPUs (Intel Xeon).", "PBEsol states of a free atom in the DFT code (1 atoms): 44 s on 8 vCPUs (Intel Xeon).", "PBEsol points that settle a minimum, and its search for lower states, in the DFT code (49 atoms): 27 s on one H100.", "PBEsol points that settle a saddle, and its search for lower states, in the DFT code (49 atoms): 36 s on one H100.", "HSE06+D3(BJ) single point of a clean slab, with the search for lower states, in the DFT code (48 atoms): 36 s on one H100.", "HSE06+D3(BJ) states of a free atom in the DFT code (1 atoms): 88 s on 8 vCPUs (AMD EPYC).", "HSE06+D3(BJ) single point of a clean slab, for its band edges, in the DFT code (48 atoms): 9 s on one H100.", "HSE06+D3(BJ) single points, with the search for lower states, in the DFT code (49 atoms): 100 s on one H100."]}